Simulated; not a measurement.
{"title": "Infrared bands before and after a step. Co-reactant's ligand exchange, on amorphous InGaZnO₄ with 6.9 OH per nm²: first AlCl₃ monomer binds at O–H and loses Cl as HCl; and in this step H₂O replaces the grafted group's Cl with OH, releasing HCl", "sort": "co-reactant's ligand exchange", "process": "Steps of this sort occur in a co-reactant's half-cycle of atomic layer deposition. These molecules and this surface are one of many combinations that were calculated for comparison, and need not be a working process.", "equation": "O–AlCl₂* + H₂O → O–AlCl(OH)* + HCl", "notation": "A star marks what is bound to the surface. The atoms before a grafted atom count the surface's hydrogens that its ligands have taken, and it may be bonded to more.", "surface": "amorphous InGaZnO₄ with 6.9 OH per nm², carrying the product of O–H* + AlCl₃ → O–AlCl₂* + HCl. Its Al atom is bonded to one O and one OH of the face's own", "molecules": ["AlCl₃, aluminium trichloride", "H₂O, water", "HCl, hydrogen chloride"], "series": [{"series": "on several surfaces: first AlCl₃ monomer binds at X–H and loses Cl as HCl; and in this step H₂O replaces the grafted group's Cl with OH, releasing HCl", "what_changes": "the surface", "here": "amorphous InGaZnO₄ with 6.9 OH per nm²"}, {"series": "on amorphous InGaZnO₄ with 6.9 OH per nm²: first MCl₃ binds at O–H and loses Cl as HCl; and in this step H₂O replaces the grafted group's Cl with OH, releasing HCl", "what_changes": "the central atom M", "here": "Al"}, {"series": "on amorphous InGaZnO₄ with 6.9 OH per nm²: first AlL₃ binds at O–H and loses L as HL; and in this step H₂O replaces the grafted group's L with OH, releasing HL", "what_changes": "the ligand L", "here": "Cl"}], "method": {"structures": "The slab was cut from a glass that the learned potential PET-MAD-S 1.6 quenched from the melt, and that r²SCAN+rVV10 relaxed to zero stress. Its lower part is held, and carries three split water molecules. That potential placed the water, and annealed the slab, and r²SCAN+rVV10 then chose among several forms. This is one patch of 1.2 nm² of one glass, whose sites differ from each other and from other patches'. A learned potential (or in a few steps a rule) proposed the step's product, and r²SCAN+rVV10 in our DFT code relaxed it and the surface before the step. Lower forms may exist. The periodic cell is 10.83 by 10.76 Å at 88°, with about 10 Å of vacuum along z. For this record each method relaxed all but the 49 held atoms again, in that same cell, by our quasi-Newton optimiser on VASP's forces, to 0.015 eV/Å unless a doubt says otherwise.", "dft": "Plane-wave PAW DFT in VASP 6.6.1, with a cutoff of 520 eV, the Γ point alone, Gaussian smearing of 0.01 eV, a dipole correction, and no spin unless a note says so. A value is r²SCAN+rVV10's unless it names another method.", "vibrations": "Each method's force constants are from central differences of its forces, at ±0.03 Å, or ±0.015 Å for an H on C, N, O, F or another H. Only the atoms whose positions are listed move: the added and the reacting groups, some other groups whose bond to H the step stretches, shortens or turns, and some of the atoms that hold them. The others are held in place, and atoms that a translation of the slab relates share their constants.", "bands": "A band gathers nearby modes with one assignment, and gives their summed intensity and their mean wavenumber, weighted by the intensities of r²SCAN+rVV10's modes. Another method's modes, and those with every moving H replaced by D, are matched by overlap, and left out where that is poor. Modes under 300 cm⁻¹ aren't given, nor the slab's own, nor most that are dark because like groups move out of phase. A band's coupling is the kinetic energy that the held neighbours would have as free masses, as a share of its own. It's stated from 4%, where the band is less sure, and the band is left out from 8%, or from 30% for a ligand's own motion. Some that are given still lie among the slab's own phonons, and would mix with them.", "assignments": "Our code makes the assignments, by each bond's share of the potential energy and the bends' kinetic energies. Shares are rough for bends, and for bonds in a ring or a bridge, so a name with a share under half is unsure too. “On” lists a group's bonded neighbours, and a dash says nothing of a bond's order. Symmetric and antisymmetric compare a bridge's bonds to like atoms, and otherwise the like bonds of the atom that is named first. A skeletal bend changes the directions of the named atom's bonds to heavy atoms. Its share is scaled down above 1100 cm⁻¹, where such motion is mostly recoil. A group is called hydrogen-bonded if its H points towards a C, N, O or F within 2.2 Å, and weakly so within 2.6 Å. Those limits are 2.3 and 2.9 Å for a heavier chalcogen or halogen, and 1.8 and 2.05 Å for a hydride. A force constant is the Cartesian one between the bond's two atoms, along the bond, and not a valence one.", "intensities": "An intensity is the usual double-harmonic one, per mole of cells, for only the named directions of the field. The normal one is from the slope of the whole cell's dipole, so it includes the slab's screening, and is that for a field in the vacuum. That slope is found from the forces in fields of ±0.1 V/Å in PBEsol, and otherwise from the displacements. The in-plane one sums both directions, from PBEsol's Born charges by perturbation theory, with no dipole correction. These are rough on so few k-points, and what their sum misses zero by is taken off the slab's own heavy atoms. ", "anharmonicity": "“With anharmonicity” is an estimate for stretches of H, which takes each bond as a Morse oscillator whose exponent is from DFT's forces at ±0.06 Å, with one exponent for all of a carbon's H. It's rough for hydrogen-bonded groups."}, "known_errors": ["Against 27 measured bands of groups on oxides and nitrides, mostly as powders or films, r²SCAN+rVV10's wavenumbers (with anharmonicity for stretches of H, and otherwise harmonic) are a median 1.5% off, or 27 cm⁻¹, with 11 too high. 25 are within 6%, and the worst is 9% off. Of 24 differences of 20 cm⁻¹ or more between like bands, 19 have the right sign, and their median error is 60%. 2 more measured bands couldn't be matched with a calculated one. 1 hadn't finished, and couldn't turn the verdict. That missed our marks, which were a median of 2.5%, nine in ten within 6%, four signs in five, and differences to 50%.", "Intensities weren't checked on surfaces. In 21 measured bands of 8 small gases, r²SCAN+rVV10's are a median 18% off, and lie between 0.7 and 1.6 times the measured ones, which are themselves unsure by 10 to 20%.", "On 10 structures, letting one more shell of atoms move moved the bands above 1200 cm⁻¹ by a median of under 0.1% (at most 0.9%), and moved or split the lower ones by a median 0.7% (at most 7.4%). The former's intensities of over 10 km/mol changed by a median of under 1% (at most 87%).", "On 10 structures, a cutoff of 800 eV with finer grids (or on a metal a finer k-mesh and semicore shells) moved the bands above 1200 cm⁻¹ by a median 0.4% (at most 0.9%), and moved or split the lower ones by a median 0.2% (at most 2.1%). The former's intensities of over 10 km/mol changed by a median 3% (at most 25%).", "Wavenumbers are unscaled, and are for this one structure at rest, with its periodic images moving in phase. Overtones, Fermi resonances, line widths, temperature, other conformers and sites, and coupling to groups that are held are all left out."], "doubts": ["Some of these results are doubtful; see the notes after them."], "before_the_step": {"moving_atoms": "AlGaInZn₂H₄O₅Cl₂", "modes_given": "17 of 48", "bands": [{"assignment": "O–H stretch of OH on Ga", "at": "O96", "modes": 1, "harmonic_per_cm": {"r²SCAN+rVV10": 3808, "rev-vdW-DF2": 3674, "PBEsol": 3703}, "with_anharmonicity_per_cm": 3622, "harmonic_with_D_per_cm": 2772, "bond_Å": {"r²SCAN+rVV10": 0.962, "rev-vdW-DF2": 0.973, "PBEsol": 0.972}, "force_constant_eV_per_Å2": 50.0}, {"assignment": "O–H stretch of hydrogen-bonded OH on two Zn", "at": "O61", "modes": 1, "harmonic_per_cm": {"r²SCAN+rVV10": 3651, "rev-vdW-DF2": 3457, "PBEsol": 3429}, "with_anharmonicity_per_cm": 3452, "harmonic_with_D_per_cm": 2658, "bond_Å": {"r²SCAN+rVV10": 0.971, "rev-vdW-DF2": 0.985, "PBEsol": 0.988}, "force_constant_eV_per_Å2": 45.7, "hydrogen_bond": "2.17 Å from H to O"}, {"assignment": "O–H stretch of hydrogen-bonded OH on Ga and In", "at": "O102", "modes": 1, "harmonic_per_cm": {"r²SCAN+rVV10": 3340, "rev-vdW-DF2": 3200, "PBEsol": 3121}, "with_anharmonicity_per_cm": 3078, "harmonic_with_D_per_cm": 2436, "bond_Å": {"r²SCAN+rVV10": 0.984, "rev-vdW-DF2": 0.997, "PBEsol": 1.003}, "force_constant_eV_per_Å2": 39.3, "hydrogen_bond": "1.77 Å from H to O"}, {"assignment": "O–H stretch of hydrogen-bonded OH on Al and In", "at": "O99", "modes": 1, "harmonic_per_cm": {"r²SCAN+rVV10": 3057, "rev-vdW-DF2": 2938, "PBEsol": 2655}, "with_anharmonicity_per_cm": 2748, "harmonic_with_D_per_cm": 2230, "bond_Å": {"r²SCAN+rVV10": 0.999, "rev-vdW-DF2": 1.012, "PBEsol": 1.031}, "force_constant_eV_per_Å2": 32.6, "hydrogen_bond": "1.63 Å from H to O"}, {"assignment": "bend of OH on Al and In", "at": "O99", "modes": 1, "harmonic_per_cm": {"r²SCAN+rVV10": 1212, "rev-vdW-DF2": 1168, "PBEsol": 1222}, "harmonic_with_D_per_cm": 878}, {"assignment": "bend of OH on Ga and In", "at": "O102", "modes": 1, "harmonic_per_cm": {"r²SCAN+rVV10": 1089, "rev-vdW-DF2": 1073, "PBEsol": 1088}, "harmonic_with_D_per_cm": 802}, {"assignment": "bend of OH on Al and In", "at": "O99", "share_percent": 57, "mixed_with": "bend of OH on two Zn (16%)", "modes": 1, "harmonic_per_cm": {"r²SCAN+rVV10": 888, "PBEsol": 963}, "harmonic_with_D_per_cm": 639, "normal_intensity_km_per_mol": {"r²SCAN+rVV10": 100, "PBEsol": 48}, "in_plane_intensity_km_per_mol": {"PBEsol": 42}}, {"assignment": "bend of OH on two Zn", "at": "O61", "share_percent": 41, "mixed_with": "bend of OH on Al and In (33%); bend of OH on Ga (23%)", "modes": 1, "harmonic_per_cm": {"r²SCAN+rVV10": 871, "PBEsol": 893}, "harmonic_with_D_per_cm": 638, "in_plane_intensity_km_per_mol": {"PBEsol": 360}}, {"assignment": "Al–O stretch of O on Al and two Zn", "at": "O94", "share_percent": 57, "mixed_with": "skeletal bend at Zn on four O (15%)", "modes": 1, "harmonic_per_cm": {"r²SCAN+rVV10": 842, "rev-vdW-DF2": 810, "PBEsol": 816}, "harmonic_with_D_per_cm": 847, "normal_intensity_km_per_mol": {"r²SCAN+rVV10": 39, "rev-vdW-DF2": 51, "PBEsol": 58}, "bond_Å": {"r²SCAN+rVV10": 1.727, "rev-vdW-DF2": 1.742, "PBEsol": 1.738}, "force_constant_eV_per_Å2": 18.8}, {"assignment": "bend of OH on Ga and In", "at": "O102", "share_percent": 74, "modes": 1, "harmonic_per_cm": {"r²SCAN+rVV10": 832, "rev-vdW-DF2": 831, "PBEsol": 852}, "harmonic_with_D_per_cm": 610, "normal_intensity_km_per_mol": {"r²SCAN+rVV10": 1.0, "rev-vdW-DF2": 1.3, "PBEsol": 4.4}}, {"assignment": "bend of OH on Ga", "at": "O96", "share_percent": 62, "mixed_with": "bend of OH on two Zn (36%)", "modes": 1, "harmonic_per_cm": {"r²SCAN+rVV10": 819, "rev-vdW-DF2": 817, "PBEsol": 813}, "normal_intensity_km_per_mol": {"r²SCAN+rVV10": 0.2, "rev-vdW-DF2": 0.1, "PBEsol": 2.6}}, {"assignment": "bend of OH on two Zn", "at": "O61", "modes": 1, "harmonic_per_cm": {"r²SCAN+rVV10": 719, "rev-vdW-DF2": 731, "PBEsol": 743}, "harmonic_with_D_per_cm": 529, "normal_intensity_km_per_mol": {"r²SCAN+rVV10": 0.5, "rev-vdW-DF2": 0.4, "PBEsol": 0.3}}, {"assignment": "Al–O stretch of OH on Al and In", "at": "O99", "modes": 1, "harmonic_per_cm": {"r²SCAN+rVV10": 695, "rev-vdW-DF2": 667, "PBEsol": 686}, "harmonic_with_D_per_cm": 695, "in_plane_intensity_km_per_mol": {"PBEsol": 160}, "bond_Å": {"r²SCAN+rVV10": 1.786, "rev-vdW-DF2": 1.801, "PBEsol": 1.79}, "force_constant_eV_per_Å2": 13.2}, {"assignment": "Ga–O stretch of OH on Ga", "at": "O96", "modes": 1, "harmonic_per_cm": {"r²SCAN+rVV10": 628, "rev-vdW-DF2": 596, "PBEsol": 599}, "normal_intensity_km_per_mol": {"r²SCAN+rVV10": 8.0, "rev-vdW-DF2": 5.9, "PBEsol": 5.7}, "in_plane_intensity_km_per_mol": {"PBEsol": 220}, "bond_Å": {"r²SCAN+rVV10": 1.818, "rev-vdW-DF2": 1.833, "PBEsol": 1.823}, "force_constant_eV_per_Å2": 16.8}, {"assignment": "Al–Cl stretch of Cl on Al", "at": "Cl106", "share_percent": 69, "modes": 1, "harmonic_per_cm": {"r²SCAN+rVV10": 538, "rev-vdW-DF2": 519, "PBEsol": 525}, "harmonic_with_D_per_cm": 534, "in_plane_intensity_km_per_mol": {"PBEsol": 11}, "bond_Å": {"r²SCAN+rVV10": 2.097, "rev-vdW-DF2": 2.11, "PBEsol": 2.103}, "force_constant_eV_per_Å2": 14.0}, {"assignment": "antisymmetric Zn–O stretch of O on Al and two Zn", "at": "O94", "share_percent": 52, "mixed_with": "skeletal bend at Al on two Cl and two O (17%)", "modes": 1, "harmonic_per_cm": {"r²SCAN+rVV10": 474, "rev-vdW-DF2": 460, "PBEsol": 464}, "harmonic_with_D_per_cm": 472, "normal_intensity_km_per_mol": {"r²SCAN+rVV10": 0.4, "rev-vdW-DF2": 0.2, "PBEsol": 0.1}, "in_plane_intensity_km_per_mol": {"PBEsol": 190}, "bond_Å": {"r²SCAN+rVV10": 1.943, "rev-vdW-DF2": 1.948, "PBEsol": 1.937}, "force_constant_eV_per_Å2": 7.4}, {"assignment": "skeletal bend at Al on two Cl and two O", "at": "Al105", "share_percent": 26, "mixed_with": "Al–Cl stretch of Cl on Al and In (22%); Zn–O stretch of O on Al and two Zn (18%)", "coupling_percent": 4, "modes": 1, "harmonic_per_cm": {"r²SCAN+rVV10": 447, "rev-vdW-DF2": 429, "PBEsol": 438}, "harmonic_with_D_per_cm": 444, "normal_intensity_km_per_mol": {"r²SCAN+rVV10": 32, "rev-vdW-DF2": 25, "PBEsol": 29}, "in_plane_intensity_km_per_mol": {"PBEsol": 110}}], "strongest_left_out_for_their_coupling": ["In–O stretch of OH on Al and In", "Ga–O stretch of OH on Ga and In", "symmetric Zn–O stretch of OH on two Zn", "Al–Cl stretch of Cl on Al and In", "In–O stretch of OH on Ga and In", "antisymmetric Zn–O stretch of OH on two Zn"], "agreement": "rev-vdW-DF2's wavenumbers lie a mean 2.9% below r²SCAN+rVV10's, and it agrees on the order of 20 of 21 pairs of bands 20 to 200 cm⁻¹ apart. PBEsol's wavenumbers lie a mean 1.6% below r²SCAN+rVV10's, and it agrees on the order of 31 of 31 pairs of bands 20 to 200 cm⁻¹ apart."}, "after_the_step": {"moving_atoms": "AlGaInZn₃H₅O₆Cl", "modes_given": "22 of 54", "bands": [{"assignment": "O–H stretch of OH on Al and Zn", "at": "O108", "modes": 1, "harmonic_per_cm": {"r²SCAN+rVV10": 3810, "rev-vdW-DF2": 3682, "PBEsol": 3712}, "with_anharmonicity_per_cm": 3622, "harmonic_with_D_per_cm": 2774, "normal_intensity_km_per_mol": {"r²SCAN+rVV10": 0.8, "rev-vdW-DF2": 0.5, "PBEsol": 0.6}, "bond_Å": {"r²SCAN+rVV10": 0.961, "rev-vdW-DF2": 0.972, "PBEsol": 0.971}, "force_constant_eV_per_Å2": 49.9}, {"assignment": "O–H stretch of OH on Ga", "at": "O96", "modes": 1, "harmonic_per_cm": {"r²SCAN+rVV10": 3800, "rev-vdW-DF2": 3671, "PBEsol": 3709}, "with_anharmonicity_per_cm": 3614, "harmonic_with_D_per_cm": 2766, "bond_Å": {"r²SCAN+rVV10": 0.962, "rev-vdW-DF2": 0.973, "PBEsol": 0.972}, "force_constant_eV_per_Å2": 49.7}, {"assignment": "O–H stretch of weakly hydrogen-bonded OH on two Zn", "at": "O61", "modes": 1, "harmonic_per_cm": {"r²SCAN+rVV10": 3733, "rev-vdW-DF2": 3568, "PBEsol": 3481}, "with_anharmonicity_per_cm": 3540, "harmonic_with_D_per_cm": 2718, "bond_Å": {"r²SCAN+rVV10": 0.966, "rev-vdW-DF2": 0.978, "PBEsol": 0.984}, "force_constant_eV_per_Å2": 47.9, "hydrogen_bond": "2.30 Å from H to O"}, {"assignment": "O–H stretch of hydrogen-bonded OH on Al and In", "at": "O99", "modes": 1, "harmonic_per_cm": {"r²SCAN+rVV10": 3307, "rev-vdW-DF2": 3158, "PBEsol": 2753}, "with_anharmonicity_per_cm": 3052, "harmonic_with_D_per_cm": 2409, "bond_Å": {"r²SCAN+rVV10": 0.987, "rev-vdW-DF2": 1.0, "PBEsol": 1.025}, "force_constant_eV_per_Å2": 37.7, "hydrogen_bond": "1.77 Å from H to O"}, {"assignment": "O–H stretch of hydrogen-bonded OH on Ga and In", "at": "O102", "modes": 1, "harmonic_per_cm": {"r²SCAN+rVV10": 3247, "rev-vdW-DF2": 3107, "PBEsol": 3027}, "with_anharmonicity_per_cm": 2967, "harmonic_with_D_per_cm": 2369, "bond_Å": {"r²SCAN+rVV10": 0.989, "rev-vdW-DF2": 1.002, "PBEsol": 1.008}, "force_constant_eV_per_Å2": 37.2, "hydrogen_bond": "1.70 Å from H to O"}, {"assignment": "bend of OH on Al and In", "at": "O99", "modes": 1, "harmonic_per_cm": {"r²SCAN+rVV10": 1141, "rev-vdW-DF2": 1119, "PBEsol": 1223}, "harmonic_with_D_per_cm": 836}, {"assignment": "bend of OH on Ga and In", "at": "O102", "modes": 1, "harmonic_per_cm": {"r²SCAN+rVV10": 1117, "rev-vdW-DF2": 1104, "PBEsol": 1112}, "harmonic_with_D_per_cm": 821}, {"assignment": "bend of OH on Ga", "at": "O96", "share_percent": 52, "mixed_with": "bend of OH on Ga and In (22%); bend of OH on two Zn (20%)", "modes": 1, "harmonic_per_cm": {"r²SCAN+rVV10": 891, "rev-vdW-DF2": 900, "PBEsol": 938}}, {"assignment": "bend of OH on Ga and In", "at": "O102", "share_percent": 68, "mixed_with": "bend of OH on Ga (19%)", "modes": 1, "harmonic_per_cm": {"r²SCAN+rVV10": 878, "rev-vdW-DF2": 875, "PBEsol": 893}, "harmonic_with_D_per_cm": 642, "normal_intensity_km_per_mol": {"r²SCAN+rVV10": 0.6, "rev-vdW-DF2": 0.2, "PBEsol": 1.3}}, {"assignment": "bend of OH on two Zn", "at": "O61", "share_percent": 51, "mixed_with": "bend of OH on Ga (22%); bend of OH on Al and Zn (20%)", "modes": 1, "harmonic_per_cm": {"r²SCAN+rVV10": 851, "rev-vdW-DF2": 853, "PBEsol": 860}}, {"assignment": "Al–O stretch of O on Al and two Zn", "at": "O94", "share_percent": 65, "modes": 1, "harmonic_per_cm": {"r²SCAN+rVV10": 829, "rev-vdW-DF2": 801, "PBEsol": 793}, "harmonic_with_D_per_cm": 823, "bond_Å": {"r²SCAN+rVV10": 1.732, "rev-vdW-DF2": 1.747, "PBEsol": 1.745}, "force_constant_eV_per_Å2": 18.4}, {"assignment": "bend of OH on Al and In", "at": "O99", "share_percent": 59, "modes": 1, "harmonic_per_cm": {"r²SCAN+rVV10": 767, "rev-vdW-DF2": 763, "PBEsol": 925}}, {"assignment": "bend of OH on Al and Zn", "at": "O108", "share_percent": 52, "mixed_with": "bend of OH on two Zn (24%)", "modes": 1, "harmonic_per_cm": {"r²SCAN+rVV10": 750, "rev-vdW-DF2": 740, "PBEsol": 753}, "harmonic_with_D_per_cm": 557}, {"assignment": "Al–O stretch of OH on Al and Zn", "at": "O108", "share_percent": 46, "mixed_with": "Al–O stretch of OH on Al and In (30%)", "modes": 1, "harmonic_per_cm": {"r²SCAN+rVV10": 673, "rev-vdW-DF2": 652, "PBEsol": 661}, "bond_Å": {"r²SCAN+rVV10": 1.789, "rev-vdW-DF2": 1.802, "PBEsol": 1.798}, "force_constant_eV_per_Å2": 13.4}, {"assignment": "Al–O stretch of OH on Al and In", "at": "O99", "share_percent": 45, "mixed_with": "Al–O stretch of OH on Al and Zn (44%)", "modes": 1, "harmonic_per_cm": {"r²SCAN+rVV10": 664, "rev-vdW-DF2": 644, "PBEsol": 651}, "harmonic_with_D_per_cm": 670, "normal_intensity_km_per_mol": {"r²SCAN+rVV10": 0.0, "rev-vdW-DF2": 1.4, "PBEsol": 5.6}, "bond_Å": {"r²SCAN+rVV10": 1.799, "rev-vdW-DF2": 1.815, "PBEsol": 1.802}, "force_constant_eV_per_Å2": 12.2}, {"assignment": "bend of OH on two Zn", "at": "O61", "share_percent": 50, "modes": 1, "harmonic_per_cm": {"r²SCAN+rVV10": 631, "rev-vdW-DF2": 627}}, {"assignment": "Ga–O stretch of OH on Ga", "at": "O96", "modes": 1, "harmonic_per_cm": {"r²SCAN+rVV10": 605, "rev-vdW-DF2": 575, "PBEsol": 583}, "bond_Å": {"r²SCAN+rVV10": 1.83, "rev-vdW-DF2": 1.845, "PBEsol": 1.834}, "force_constant_eV_per_Å2": 15.8}, {"assignment": "Al–Cl stretch of Cl on Al", "at": "Cl106", "share_percent": 59, "modes": 1, "harmonic_per_cm": {"r²SCAN+rVV10": 529, "rev-vdW-DF2": 513, "PBEsol": 519}, "harmonic_with_D_per_cm": 514, "bond_Å": {"r²SCAN+rVV10": 2.109, "rev-vdW-DF2": 2.122, "PBEsol": 2.116}, "force_constant_eV_per_Å2": 13.2}, {"assignment": "antisymmetric Zn–O stretch of O on Al and two Zn", "at": "O94", "modes": 1, "harmonic_per_cm": {"r²SCAN+rVV10": 473, "rev-vdW-DF2": 459, "PBEsol": 471}, "harmonic_with_D_per_cm": 472, "bond_Å": {"r²SCAN+rVV10": 1.943, "rev-vdW-DF2": 1.951, "PBEsol": 1.934}, "force_constant_eV_per_Å2": 7.5}, {"assignment": "symmetric Zn–O stretch of O on Al and two Zn", "at": "O94", "share_percent": 27, "mixed_with": "Zn–O stretch of OH on two Zn (21%); In–O stretch of OH on Al and In (18%)", "coupling_percent": 6, "modes": 1, "harmonic_per_cm": {"r²SCAN+rVV10": 444, "rev-vdW-DF2": 427, "PBEsol": 434}, "harmonic_with_D_per_cm": 440, "bond_Å": {"r²SCAN+rVV10": 1.933, "rev-vdW-DF2": 1.938, "PBEsol": 1.926}, "force_constant_eV_per_Å2": 7.9}, {"assignment": "Zn–O stretch of OH on two Zn", "at": "O61", "share_percent": 69, "coupling_percent": 6, "modes": 1, "harmonic_per_cm": {"r²SCAN+rVV10": 384, "rev-vdW-DF2": 376, "PBEsol": 375}, "normal_intensity_km_per_mol": {"r²SCAN+rVV10": 1.0, "rev-vdW-DF2": 0.4, "PBEsol": 2.8}, "bond_Å": {"r²SCAN+rVV10": 2.015, "rev-vdW-DF2": 2.018, "PBEsol": 2.015}, "force_constant_eV_per_Å2": 5.1}], "strongest_left_out_for_their_coupling": ["In–O stretch of OH on Al and In", "In–O stretch of OH on Ga and In", "Ga–O stretch of OH on Ga and In", "Zn–O stretch of OH on Al and Zn", "skeletal bend at Zn on four O", "Zn–O stretch of OH on two Zn"], "agreement": "rev-vdW-DF2's wavenumbers lie a mean 2.5% below r²SCAN+rVV10's, and it agrees on the order of 58 of 58 pairs of bands 20 to 200 cm⁻¹ apart. PBEsol's wavenumbers lie a mean 0.9% below r²SCAN+rVV10's, and it agrees on the order of 38 of 42 pairs of bands 20 to 200 cm⁻¹ apart."}, "difference_spectrum": {"about": "r²SCAN+rVV10's harmonic spectrum of the moving groups alone, after the step less before, for a field along the normal, with Gaussian lines 20 cm⁻¹ wide at half height. These are its largest peaks above 960 cm⁻¹ that come from the bands given, each as the km/mol of one line of the same height. A band that only shifts makes a loss beside a gain, though one of the two can be too low or too weak to be listed. Gases aren't included. Nor are any groups that were held, whose intensities can change by as much or more, as an adsorbate screens or turns them.", "peaks": [{"per_cm": 3813, "mostly": "O–H stretch of OH on Ga"}, {"per_cm": 3796, "mostly": "O–H stretch of OH on Ga"}, {"per_cm": 3733, "mostly": "O–H stretch of weakly hydrogen-bonded OH on two Zn"}, {"per_cm": 3651, "mostly": "O–H stretch of hydrogen-bonded OH on two Zn"}, {"per_cm": 3340, "mostly": "O–H stretch of hydrogen-bonded OH on Ga and In"}, {"per_cm": 3307, "mostly": "O–H stretch of hydrogen-bonded OH on Al and In"}, {"per_cm": 3247, "mostly": "O–H stretch of hydrogen-bonded OH on Ga and In"}, {"per_cm": 3057, "mostly": "O–H stretch of hydrogen-bonded OH on Al and In"}, {"per_cm": 1212, "mostly": "bend of OH on Al and In"}, {"per_cm": 1140, "mostly": "bend of OH on Al and In"}, {"per_cm": 1118, "mostly": "bend of OH on Ga and In"}, {"per_cm": 1089, "mostly": "bend of OH on Ga and In"}], "held_groups": "By PBEsol's forces in fields of ±0.1 V/Å, and with each bond as a local mode, the held bonds' stretches' summed normal intensity goes from 45 to 46 km/mol for 3 O–H."}, "notes_on_the_results": {"doubts": ["r²SCAN+rVV10's force constants after the step are noisy, as two that should be equal differ by 0.7 eV/Å²."]}, "run_times": ["r²SCAN+rVV10 relaxation in VASP, after a rough warm-up in PBEsol, 2 runs (107 to 108 atoms): 2,367 to 2,951 s each on 32 vCPUs (AMD EPYC).", "r²SCAN+rVV10 force constants and dipole derivatives by finite differences in VASP, after a rough warm-up in PBEsol, 16 runs (107 to 108 atoms): 2,500 to 9,588 s each on 32 vCPUs (AMD EPYC, Intel Xeon).", "rev-vdW-DF2 relaxation in VASP, after a rough warm-up in PBEsol, 2 runs (107 to 108 atoms): 2,617 to 2,630 s each on 16 vCPUs (AMD EPYC).", "rev-vdW-DF2 force constants and dipole derivatives by finite differences in VASP, after a rough warm-up in PBEsol, 14 runs (107 to 108 atoms): 1,697 to 21,698 s each on 16 vCPUs (AMD EPYC).", "PBEsol relaxation in VASP, after a rough warm-up in PBEsol, 2 runs (107 to 108 atoms): 2,148 to 2,575 s each on 16 vCPUs (AMD EPYC).", "PBEsol force constants and dipole derivatives by finite differences in VASP, after a rough warm-up in PBEsol, 14 runs (107 to 108 atoms): 771 to 6,227 s each on 16 vCPUs (AMD EPYC, Intel Xeon).", "PBEsol Born charges by perturbation theory in VASP, after a rough warm-up in PBEsol, 2 runs (107 to 108 atoms): 6,118 to 8,671 s each on 16 vCPUs (AMD EPYC).", "PBEsol forces in two fields along the normal in VASP, after a rough warm-up in PBEsol, 2 runs (107 to 108 atoms): 679 to 756 s each on 16 vCPUs (AMD EPYC)."]}